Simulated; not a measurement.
{"formula": "Nb2Ir2GaSb", "space_group": "I-42d", "property": "point defect", "of": {"defect": "Ga vacancy"}, "method": {"name": "DD-RSH-CAM supercell at one k-point, with the atoms held where r²SCAN left them after a search in PBEsol, and corrected for its size", "program": "VASP 6.6.1, with our DFT code for the band gap and the permittivities, and pydefect 0.10.1 for the correction"}, "notes": ["Charges from +3 to −3 were calculated, in a supercell of 60 atoms whose images lie 11.4 Å apart. There, at one mean-value k-point, away from Γ, VASP relaxed 17 defect structures with PBEsol, and then, with r²SCAN, the best at each charge that the defect held. A relaxation stops, often at its first step in the second functional, once it is predicted to gain under 4 meV more in the first or 8 meV in the second, and that gain is counted. One that runs out of steps may have up to 50 meV left. The size correction (after Kumagai and Oba) uses a static permittivity of 28, from our DFT code's perturbation theory with r²SCAN. That functional gives this crystal a direct gap of only 0.55 eV, so the permittivity is a rough one, from a coarse k-mesh that avoids the points of high symmetry.", "Each charge's spin was chosen at a k-point that splits degenerate levels, and in PBEsol unless another came close there, so a higher one may be the true one.", "The remaining notes are on the crystal's structure and ground state.", "In an intermetallic compound, boride, carbide or silicide of a transition metal, the gap in r²SCAN can be too wide as well as too narrow."], "caution": "Some of these results are doubtful; see the notes after them.", "structure": {"cell": {"a": 6.107, "c": 12.198}, "sites": [["Nb", "8c", 0, 0, 0.2445], ["Ir", "8d", 0.2458, 0.25, 0.125], ["Ga", "4a", 0, 0, 0], ["Sb", "4b", 0, 0, 0.5]], "relaxed_in": "r²SCAN", "starting_structure": "a calculated one from the Open Quantum Materials Database"}, "values": {"host_band_gap_eV": 0.68, "stable_charges": null, "transition_levels": [{"charges": "+2/+1", "above_valence_band_eV": 0.2, "below_conduction_band_eV": 0.49}, {"charges": "+1/-1", "above_valence_band_eV": null, "below_conduction_band_eV": null}]}, "ground_state": {"method": "r²SCAN", "program": "our DFT code", "energy_above_hull_meV_per_atom": 0, "magnetic_order": "none"}, "notes_on_the_results": {"notes": ["Those differ slightly, which adds to the error of any difference between the runs, and can by itself fail a check.", "VASP then ran DD-RSH-CAM on five of the defect's structures and on the perfect cell, with the atoms held. Those are the states that were stable in r²SCAN or might become so, and the hybrid hasn't tested any other charge. The valence-band top is the perfect cell's highest level, moved by r²SCAN's step from its k-point to the true top, and the gap of 0.7 eV is DD-RSH-CAM's by our DFT code. These values leave out spin–orbit coupling, which narrows the ground state's gap by 0.02 eV. DD-RSH-CAM's share of exact exchange falls from 100% at short range to 5% at long range, which is the inverse of the crystal's electronic permittivity, and is half way between at 0.3 Å. Where a band edge is made of d levels whose shell isn't full, DD-RSH-CAM's gap can be far too wide: by 1 to 3 eV in the monoxides from MnO to NiO (Liu et al., 2020, J. Phys.: Condens. Matter 32, 015502). In our tests it is 0.7 eV too wide in TiO₂, whose shell is empty, and in LiCoO₂, whose cobalt has no moment, it is 6.5 eV where HSE06 gives 4.2.", "A charge of +3 or −2 isn't counted, since its last carriers may belong to the host, and stay near the defect only in so small a cell. But it may be a real state of the defect.", "As the Fermi level rises through the gap, the defect's charge seems to go from +3 to +2, then +1, then −1, then −2. (+3/+2) isn't settled, and came out 0.03 eV above the valence-band top and 0.65 eV below the conduction-band bottom. (+2/+1) lies 0.20 eV above the valence-band top and 0.49 eV below the conduction-band bottom. (+1/−1) isn't settled: at a charge of 0, not every starting structure settled in the search for a distortion that traps its electron. Whatever that state's energy, the charges +1 and −1 cross 0.42 eV above the valence-band top and 0.26 eV below the conduction-band bottom, so the donor level is at least that deep. The charge of −1 may not be stable at all, since the state at a charge of 0 may lie lower. (−1/−2) isn't settled, and came out 0.64 eV above the valence-band top and 0.04 eV below the conduction-band bottom.", "Counting from the valence-band top, the study from r²SCAN's energies, in HSE06's gap of 1.0 eV, has (+2/+1) at 0.38 eV; (+1/−1) unsettled at 0.61 eV. That puts (+2/+1) 0.60 eV below HSE06's conduction-band bottom. Not all of that study's levels are settled.", "At a charge of +1, its 4 nearest Ir (at first 2.63 Å away) move by under 0.05 Å on average, and its 6 nearest Nb (at first 2.98 to 3.05 Å away) move by under 0.05 Å on average. At a charge of +2, with one unpaired electron and 70% of the atoms' spin on six Nb, its 4 nearest Ir (at first 2.63 Å away) move by under 0.05 Å on average, and its 6 nearest Nb (at first 2.98 to 3.05 Å away) move about 0.05 Å outwards. At a charge of −1, with two unpaired electrons and 58% of the atoms' spin on six Nb, its 4 nearest Ir (at first 2.63 Å away) move by under 0.05 Å on average, and its 6 nearest Nb (at first 2.98 to 3.05 Å away) move by under 0.05 Å on average. At a charge of +3, its 4 nearest Ir (at first 2.63 Å away) move by under 0.05 Å on average, and its 6 nearest Nb (at first 2.98 to 3.05 Å away) move about 0.05 Å outwards. At a charge of −2, with one unpaired electron and 57% of the atoms' spin on five Nb, its 4 nearest Ir (at first 2.63 Å away) move about 0.05 Å outwards, and its 6 nearest Nb (at first 2.98 to 3.05 Å away) move about 0.05 Å inwards.", "That near the valence-band top, and at so high a charge, (+3/+2) and (+2/+1) may not lie in the gap at all, given the error of the correction for the cell's size. That near the conduction-band bottom, and at so high a charge, (−1/−2) may not lie in the gap at all, given the error of the correction for the cell's size. Not every starting structure settled in the search for a distortion that traps an electron at a charge of +1, so a lower state at a charge of 0 may have been missed.", "In r²SCAN another spin lay about as low at a charge of +1. The hybrid wasn't run with that spin, so such a charge may be more stable than it seems here."], "on_the_method": {"known_error": "This sort of defect wasn't checked systematically, but donors' levels deeper than 0.1 eV were 0.4 eV from measured ones on average, and anion vacancies' 0.2 eV."}}, "run_times": {"this_property": ["Our DFT code, r²SCAN DFPT permittivity and Born charges with their ground state (12 atoms, 200 k-points, further k-points of its own for the field's response): 66 s on 16 vCPUs (AMD EPYC).", "Our DFT code, RPA@r²SCAN dielectric matrix at one q-point with its ground state (12 atoms, 4 k-points, 949 empty bands, 150 eV screening cutoff): 37 s on 16 vCPUs (Intel Xeon).", "Our DFT code, DD-RSH-CAM single point (12 atoms, 75 k-points): 1.7 min on 16 vCPUs (Intel Xeon).", "Our DFT code, DD-RSH-CAM's screened stand-in single point with band energies (12 atoms, 75 k-points, bands at 4 k-points): 3.5 min on 16 vCPUs (Intel Xeon).", "Our DFT code, r²SCAN single point (12 atoms, 36 k-points): 15 s on 4 vCPUs (Intel Xeon).", "Our DFT code, HSE06 single point with band energies (12 atoms, 75 k-points, bands at 4 k-points): 89 s on 16 vCPUs (AMD EPYC).", "Our DFT code, r²SCAN single point with band energies (12 atoms, 75 k-points, bands at 4 k-points): 15 s on 4 vCPUs (Intel Xeon).", "Our DFT code, r²SCAN DFPT permittivity and Born charges with their ground state (12 atoms, 32 k-points): 17 min on 4 vCPUs (Intel Xeon).", "Our DFT code, r²SCAN DFPT Γ-point phonons with their ground state (12 atoms, 32 k-points): 15 min on 16 vCPUs (Intel Xeon).", "pydefect, finite-size charge corrections, 26 runs: 2 to 3 s each on 4 vCPUs (AMD EPYC), summing to 54 s.", "Its runs, timed or not, include those on the perfect crystal, and the semilocal search for the defect's structures."]}}